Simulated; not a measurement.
{"formula": "Ti4Au2In5", "space_group": "P2/m", "property": "Bader charges", "method": {"name": "r²SCAN, with Bader's analysis of the density", "program": "our DFT code", "known_error": "In our tests on over 100 crystals, our DFT code's and VASP's mean charges of an element differed by 0.01 e in the median, and by about 0.3 e at most, in perchlorates, where our DFT code's match a calculation with all the electrons."}, "notes": ["Sites are numbered by element in the order of the structure's list, and are given only where an element's atoms differ by 0.05 e or more.", "A Bader charge is not an oxidation state: in a salt it's usually smaller, and in an alloy it also counts how the atoms share the space.", "Our own script averages the atoms' charges, and gives any maximum of the density on a bond between two like atoms of a non-metal or metalloid to those atoms.", "The values leave out spin–orbit coupling.", "The remaining notes are on the crystal's structure and ground state.", "r²SCAN can give a metal moments that are too large, or that the real one lacks, and can choose the wrong order."], "caution": "Some of these results are doubtful; see the notes after them.", "structure": {"cell": {"a": 7.48, "b": 3.062, "c": 9.424, "beta": 94.37}, "sites": [["Ti", "2m", 0.2574, 0, 0.5673], ["Ti", "2m", 0.3101, 0, 0.1246], ["Au", "2n", 0.4244, 0.5, 0.362], ["In", "1b", 0, 0.5, 0], ["In", "2n", 0.044, 0.5, 0.3233], ["In", "2n", 0.338, 0.5, 0.8536]], "relaxed_in": "r²SCAN", "starting_structure": "a calculated one from the Alexandria database"}, "values": {"mean_charges_e": null}, "ground_state": {"method": "r²SCAN", "program": "our DFT code", "energy_above_hull_meV_per_atom": 46, "magnetic_order": "antiferromagnetic"}, "notes_on_the_results": {"notes": ["A run for this analysis departs from the ground state's: a moment differs by 0.87 μB. So one of the two isn't converged, or they are in different states. For that reason its figures, which follow, don't count as the crystal's values.", "Bader charges, in e, as each element's mean: Ti +1.17, Au −1.29 and In −0.42.", "Where an element's atoms differ, their charges by site are: Ti1 +1.22, Ti2 +1.12, In1 −0.51, In2 −0.41 and In3 −0.39.", "The atoms' regions have mean volumes, in Å³, of: Ti 12.6, Au 22.8 and In 23.8."]}, "run_times": {"this_property": ["Our DFT code, r²SCAN single point with Bader charges (22 atoms, 216 k-points, spin-polarised): 2.5 min on 16 vCPUs (AMD EPYC)."]}}